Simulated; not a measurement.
{"formula": "La3Si2", "space_group": "P4/mbm", "property": "relaxed structure and ground state", "method": {"name": "r²SCAN+rVV10", "program": "dft", "in_general": "The crystal is relaxed with density functional theory in a plane-wave PAW code, using r²SCAN+rVV10, with spin. That is r²SCAN, a meta-GGA functional, with the nonlocal rVV10 term for dispersion forces. DFT starts from a learned potential's guess (PET-MAD or PET-OMat) where that lies near the starting structure, and from the starting structure too where the guess goes far. A few collinear magnetic orders are tried wherever a moment survives, and the relaxation keeps the starting symmetry unless such an order lowers it. All this is at 0 K, for perfectly ordered crystals, without zero-point energy, spin–orbit coupling or a Hubbard U."}, "values": {"volume_Å3_per_atom": 27.92, "density_g_per_cm3": 5.63, "formation_energy_eV_per_atom": -0.715, "cohesive_energy_eV_per_atom": 5.18, "band_gap_eV": 0.0, "magnetic_order": "ferromagnetic", "net_spin_moment_μB_per_formula_unit": 0.73, "largest_atomic_spin_moment_μB": 0.12}, "structure": {"cell": {"a": 7.924, "c": 4.446}, "sites": [["La", "2a", 0, 0, 0], ["La", "4h", 0.1766, 0.6766, 0.5], ["Si", "4g", 0.3913, 0.8913, 0]], "relaxed_in": "r²SCAN+rVV10", "starting_structure": "a calculated one from the Materials Project", "before_relaxation": {"space_group": "P4/mbm", "cell": {"a": 7.956, "c": 4.459}, "sites": [["La", "2a", 0, 0, 0], ["La", "4h", 0.1759, 0.6759, 0.5], ["Si", "4g", 0.391, 0.891, 0]]}}, "notes_on_the_results": {"notes": ["Relaxed La₃Si₂: space group P4/mbm, 10 atoms in the primitive cell, 27.92 Å³ per atom, 5.63 g/cm³", "Neighbours: La1 has 4 Si at 3.22 Å and 8 La at 3.67 Å. La2 has 6 Si (4 at 3.22 and 2 at 3.28 Å) and 5 La (4 at 3.67 and 1 at 3.96 Å). Si has 1 Si at 2.44 Å and 8 La (6 at 3.22 and 2 at 3.28 Å).", "Formation energy: −0.715 eV per atom, from double hcp La (space group P6_3/mmc) and Si (space group Fd-3m).", "Cohesive energy: 5.18 eV per atom, from free atoms. The elements' own are La 4.23, Si 4.82. The calculated values leave out spin–orbit coupling, which lowers the cohesive energy of this crystal by 0.06 eV per atom, to 5.12. That estimate has only the changes in the elements' own cohesive energies.", "Magnetism: undecided, since the lowest states are too close to rank with confidence. One has no moments, and the results here are for another, which is ferromagnetic, with a net moment of 0.73 μB per formula unit (μ₀M = 0.061 T). The moments within atomic spheres, whose radii are about 0.4 of each atom's shortest bond and so grow with it, are La1 0.12, La2 0.09 μB. DFT often gives a metal weak moments that the real one lacks, so these may not be real.", "No state is clearly lower than this one, of those found from eight collinear starts. On the structure relaxed from parallel spins, rougher runs with fewer k-points give the states these energies in meV per La: parallel, 0; no moments, +3.0. With each relaxed and with the full k-points, the best other state lies 3.8 meV per La higher. One rougher run, whose opposed spins are slight within the atomic spheres, ended 1.2 meV per La above parallel spins, and isn't counted among the other states.", "Band gap (r²SCAN+rVV10): none, so it is a metal. The density of states at the Fermi level, averaged over about 0.1 eV, is 0.79 per eV per atom. Its spin polarisation is 32%, in favour of the majority spin."]}, "run_times": {"this_calculation": ["r²SCAN+rVV10 single point, 7 runs (10 atoms): from 9 s (128 k-points, light settings) to 33 s (32 k-points, spin-polarised) on 4 vCPUs, summing to 2.1 min.", "r²SCAN+rVV10 single point, 6 runs (spin-polarised): from 11 s (10 atoms, 350 k-points) to 57 s (10 atoms, 128 k-points, light settings) on 16 vCPUs, summing to 3.3 min.", "r²SCAN+rVV10 relaxation, 3 runs (10 atoms): from 9 s (160 k-points, 4 steps) to 14 s (160 k-points, spin-polarised, 5 steps) on 16 vCPUs, summing to 32 s.", "r²SCAN+rVV10 single point with band energies (10 atoms, 350 k-points, bands at 90 k-points, spin-polarised): 20 s on 16 vCPUs (AMD EPYC).", "Together these used 75 vCPU-minutes."]}}